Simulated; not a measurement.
{"formula": "Ta4CN3", "space_group": "Pm-3m", "property": "phonon-limited electrical resistivity", "method": {"name": "An attempt at harmonic phonons and their coupling to the electrons by linear response in PBEsol, with spin–orbit coupling", "program": "dft", "known_error": "In our tests on 16 heavy metals it gave 0.6 to 1.3 times the measured resistivities, and typically 0.85 times."}, "notes": ["The second relaxation has no spin–orbit coupling.", "It's in PBEsol since the DFT code's linear response in r²SCAN doesn't take spin–orbit coupling."], "values": {"resistivity_300K_microohm_cm": null}, "structure": {"cell": {"a": 4.412}, "sites": [["Ta", "1a", 0, 0, 0], ["Ta", "3c", 0, 0.5, 0.5], ["C", "1b", 0.5, 0.5, 0.5], ["N", "3d", 0.5, 0, 0]], "relaxed_in": "r²SCAN", "starting_structure": "an ordered model of a disordered alloy, made by putting other elements into a structure from the Materials Project or the Crystallography Open Database and relaxing it with the learned potential PET-OMat"}, "ground_state": {"method": "r²SCAN", "program": "dft", "energy_above_hull_meV_per_atom": 284, "magnetic_order": "none"}, "notes_on_the_results": {"notes": ["No value is given. In PBEsol it has an imaginary harmonic phonon, of 20.9i meV at Γ. The crystal may distort, or be held by its atoms' own motion, or the functional may be wrong. Over the three modes of that frequency, N has 69% of the atoms' mean square displacement and Ta 29%. Of the mean square motion between N and its nearest neighbours (Ta), 3% is along the bonds and the rest across them. The run stops at the first phonon past about 2.5i meV, so any that it hadn't reached may be more strongly imaginary. For the linear response, the crystal was first relaxed again in PBEsol, where its volume is 1.4% smaller."]}, "run_times": {"this_property": ["PBEsol single point, 2 runs (8 atoms): 3 s (5×5×5 k-mesh) and 3 s (11×11×11 k-mesh) on 4 vCPUs (AMD EPYC).", "PBEsol relaxation (8 atoms, 500 k-points, 5 steps): 6 s on 4 vCPUs (AMD EPYC).", "PBEsol+SOC DFPT electron–phonon coupling with its ground state, Boltzmann resistivity and Eliashberg equations, stopped early after an imaginary phonon (8 atoms, 9×9×9 k-mesh, 3×3×3 q-mesh): 1.9 min on 60 vCPUs (Intel Xeon).", "Together these used 1.9 vCPU-hours."]}}